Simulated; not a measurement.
{"formula": "SrZn(SO4)2", "space_group": "R-3", "property": "refractive index and optical absorption", "method": {"name": "r²SCAN by independent particles, moved to HSE06's gap, without excitons, local fields, phonons or spin–orbit coupling", "program": "dft", "known_error": "In our tests on 54 crystals with direct gaps over 1.2 eV, it missed the refractive index measured below the gap by 3% on average, while Abbe numbers were about a quarter too high, and absorption near the edge was often only half the measured."}, "notes": ["The onsets share the error of HSE06's gap. In our tests on 19 crystals other than halides to which it gave over 6 eV, HSE06 missed the measured gap, mostly an edge of absorption, by 0.65 eV on average, and was usually too narrow.", "The remaining notes are on the crystal's structure and ground state.", "The gap in r²SCAN is typically 20 to 30% too narrow, by our tests."], "structure": {"cell": {"a": 4.786, "c": 21.275}, "sites": [["Sr", "3a", 0, 0, 0], ["Zn", "3b", 0, 0, 0.5], ["S", "6c", 0, 0, 0.2468], ["O", "6c", 0, 0, 0.3166], ["O", "18f", 0.0056, 0.2974, 0.2258]], "relaxed_in": "r²SCAN", "starting_structure": "a calculated one from the Alexandria database"}, "values": {"refractive_index_at_long_wavelengths": 1.68, "electronic_permittivity": 2.84, "refractive_index_at_589_nm": 1.7, "refractive_index_at_589_nm_by_polarisation": {"across c": 1.7, "along c": 1.69}, "birefringence_at_long_wavelengths": 0.015, "birefringence_at_589_nm": 0.015, "abbe_number": 80, "onset_of_direct_absorption_at_1_per_μm_eV": 8.2, "onset_above_band_gap_eV": 0.8, "onset_of_direct_absorption_at_10_per_μm_eV": 8.42, "direct_absorption_at_589_nm_per_μm": 0, "efficiency_of_an_ideal_solar_cell_0.5_μm_thick_by_direct_absorption_percent": 0.0}, "ground_state": {"method": "r²SCAN", "program": "dft", "energy_above_hull_meV_per_atom": 24, "magnetic_order": "none"}, "notes_on_the_results": {"notes": ["Every transition is moved up by 1.25 eV, which makes the least direct gap 7.62 eV, as in HSE06. The band gap in HSE06 is 7.40 eV, and without phonons nothing is absorbed between the two.", "The transition across r²SCAN's least direct gap, at Γ, is weak: its Kane energy 2|p|²/m is 0.02 eV, as a mean over polarisations (0.03 across c and 0.00 along c). That is summed over the 2 transitions within about 0.03 eV of the lowest. The first transition at that point whose mean Kane energy is 1 eV or more lies 1.51 eV higher.", "Direct absorption that is under 1 per μm, but can still matter in a thick piece, begins at the least direct gap of 7.62 eV.", "The polarisations' onsets lie close together: their spread, from where one reaches 1 per μm to where all do, is 0.07 eV.", "Up to 15 eV, the mean ε₂, smoothed, has 6 peaks, of which the lowest in energy and the most prominent are 1.6 at 9.0 eV, 3.9 at 10.6 eV, 4.2 at 11.7 eV and 4.0 at 12.7 eV."]}, "run_times": {"this_property": ["HSE06 single point with band energies, 2 runs (12 atoms, 49 k-points): 11 s (bands at 3 k-points) and 14 s (bands at 1 k-point) on 16 vCPUs (AMD EPYC).", "r²SCAN single point with independent-particle optics, 2 runs (12 atoms, 196 k-points): 10 s (1 k-point for the optics, 29 empty bands) and 4.3 min (40 empty bands) on 4 vCPUs (AMD EPYC).", "Together these used 25 vCPU-minutes."]}}